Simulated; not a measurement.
{"formula": "Y2Fe5Si4", "space_group": "Fmmm", "property": "Bader charges", "method": {"name": "r²SCAN, with Bader's analysis of the density", "program": "our DFT code", "known_error": "In our tests on over 100 crystals, our DFT code's and VASP's mean charges of an element differed by 0.01 e in the median, and by about 0.3 e at most, in perchlorates, where our DFT code's match a calculation with all the electrons."}, "notes": ["Sites are numbered by element in the order of the structure's list, and are given only where an element's atoms differ by 0.05 e or more.", "A Bader charge is not an oxidation state: in a salt it's usually smaller, and in an alloy it also counts how the atoms share the space.", "Our own script averages the atoms' charges, and gives any maximum of the density on a bond between two like atoms of a non-metal or metalloid to those atoms.", "Electrons between the atoms, as in an electride, count as an atom's unless the density has a maximum there.", "The remaining notes are on the crystal's structure and ground state.", "r²SCAN puts the magnetic metals Cr, Fe and Co too low in energy beside many of their compounds, so one that has been made can seem unstable, most of all where that element is among its competing phases.", "r²SCAN can give a metal moments that are too large, or that the real one lacks, and can choose the wrong order."], "structure": {"cell": {"a": 5.356, "b": 9.269, "c": 13.567}, "sites": [["Y", "8i", 0, 0, 0.3624], ["Fe", "4a", 0, 0, 0], ["Fe", "8e", 0.25, 0.25, 0], ["Fe", "8f", 0.25, 0.25, 0.25], ["Si", "16m", 0, 0.1475, 0.1338]], "relaxed_in": "r²SCAN", "starting_structure": "a calculated one from the Alexandria database"}, "values": {"mean_charges_e": {"Y": 1.71, "Fe": -0.31, "Si": -0.47}, "charges_of_unlike_sites_e": {"Fe1": -0.49, "Fe2": -0.07, "Fe3": -0.45}, "mean_basin_volumes_Å3": {"Y": 15.1, "Fe": 14.5, "Si": 16.4}}, "ground_state": {"method": "r²SCAN", "program": "our DFT code", "energy_above_hull_meV_per_atom": 117, "magnetic_order": "ferrimagnetic"}, "run_times": {"this_property": ["Our DFT code, r²SCAN single point with Bader charges (11 atoms, 600 k-points, spin-polarised): 41 s on 16 vCPUs (AMD EPYC)."]}}